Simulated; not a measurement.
{"material": "amorphous SiO₂/largely crystalline HfO₂ with an oxide layer of 50% Ba and 50% Ta", "family": "dipole layers between amorphous silica and largely crystalline hafnia", "design": {"dopant": "Ta", "codopant": "Ba", "share": 50}, "added_cations_1e14_per_cm2": {"Ba": 3.63, "Ta": 3.63}, "method": "Learned potentials made this structure. NEP89 quenched the two films, and PET-MAD relaxed them, and then, with every mass set to 25 u, melted the middle of the stack at 5000 K, held it at 3200 K for 4.5 ps, cooled it to 1400 K in 9 ps and then to 100 K, and relaxed it. r²SCAN at 500 eV (PAW, Γ point, dipole correction) then relaxed it for up to 12 steps, towards 0.12 eV/Å. Atoms tagged 0 stayed where the potentials put them, and those tagged 2 moved as one body. The undoped stacks' and crystalline oxides' values were calculated beforehand in the DFT code, with the same PAW files. A threshold shift is the vacuum step of a blank, which is the same stack with a layer of HfO₂, less this stack's.", "check_against_measurements": "This method missed its check: for six elements, differences between mean shifts were 0.32 V off, where 0.25 was allowed and predicting no change gives 0.44. That supports a large change's direction, and not its size. The other quantities are unchecked. No measured shift was compared for Ba.", "limits": "There is no silicon channel, gate metal or fixed charge, and the layer was put at the interface by hand. The potentials have no explicit long-range electrostatics. PET-MAD's energies favour large dipoles more than r²SCAN's do, so it probably exaggerates differences between layers. The slab's free faces can set its gap. The melt's height is fixed by an assumed volume for each oxide, which the added thickness mostly repeats.", "note": "This is one small glass. Its step scatters from glass to glass by 0.6 to 1.2 V, depending on the layer, so only the mean of many is a prediction. A state's shares are as the DFT code divides it among the atoms, and another division would give other shares.", "zero_of_the_shifts": "The blank only adds HfO₂ to HfO₂, which should shift nothing, yet its vacuum step lies 0.26 ± 0.05 V from that of the stack with no layer, for an unknown cause. So the zero of these shifts is unsure by about that much, and those from the blank were mostly more negative than the measured ones.", "threshold_shift_of_all_cells_V": {"mean": -0.731, "standard_error": 0.082, "cells": 128, "mean_from_the_stack_with_no_layer": -0.466}, "r2SCAN": {"vacuum_step_hafnia_less_silica_eV": 0.151, "slab_gap_eV": 3.948, "highest_filled_state_shares": {"O": 0.94, "Si": 0.0, "Hf": 0.03, "Ba": 0.03, "Ta": 0.01}, "lowest_empty_state_shares": {"O": 0.47, "Si": 0.11, "Hf": 0.05, "Ba": 0.01, "Ta": 0.36}, "threshold_shift_V": -1.569, "largest_force_left_eV_per_angstrom": 0.059, "dopants": {"Ba": {"effective_coordination_number": 5.48, "oxygen_bond_angstrom": 2.721, "share_of_its_oxygens_on_Si": 0.39, "share_of_its_oxygens_on_Hf": 0.52}, "Ta": {"effective_coordination_number": 5.56, "oxygen_bond_angstrom": 1.968, "share_of_its_oxygens_on_Si": 0.2, "share_of_its_oxygens_on_Hf": 0.65}}, "Si_O_Si_bridges": 45, "oxygens_on_one_Si": 6, "O_O_bonds": 0}, "structure_from_the_learned_potentials": {"cell_angstrom": [10.5, 10.5, 30.0], "elements": "O O O O O O Si O O O O O Si Si O O Si O O Si O O Si Si O O O Si O Si Si O O O O O Si O O O Si O O Si Si Si O Si Si Si Si Si O O Si Si O O O O O Si O O Si O O O O O O O Hf O Hf Hf O Hf Hf Hf O Hf O O O O O O O Hf Hf O Hf Hf O O O O Hf O O O Hf O O O O Hf O O O O O Hf O O O Hf Hf Hf O Hf O O O Hf Hf O O O O O O O O O O Hf Hf O O O Hf O Ba O Ba O O O Ta O O Ta Ba O O O Ba Ta O O O O O Ta", "tags": "1101110100001111010000111111010101100110101000101111100111111001100000012111212122221221212121112122112121121112211121111222212211221222212111221111111111111111111111", "positions_angstrom": [[8.997, 3.82, 11.626], [2.317, 10.432, 12.961], [5.738, 10.232, 6.424], [4.719, 7.415, 14.685], [2.52, 5.73, 13.017], [3.681, 10.364, 10.787], [6.43, 6.566, 7.653], [0.914, 7.691, 12.236], [1.25, 0.537, 7.537], [0.655, 1.933, 5.417], [3.642, 8.702, 6.863], [6.142, 5.999, 9.174], [4.922, 2.715, 11.529], [5.244, 6.968, 10.136], [10.066, 1.325, 9.191], [4.746, 9.44, 13.082], [0.728, 7.141, 8.054], [2.196, 1.797, 9.643], [9.621, 7.134, 5.507], [8.644, 1.46, 8.392], [10.139, 5.967, 7.811], [3.02, 0.403, 5.744], [4.017, 5.335, 12.547], [9.588, 1.134, 13.266], [7.073, 8.289, 13.211], [8.255, 1.455, 12.379], [9.017, 8.218, 11.125], [1.176, 6.621, 13.428], [0.461, 9.756, 5.312], [5.713, 8.592, 14.122], [0.999, 1.764, 8.574], [4.571, 6.347, 11.446], [2.16, 6.698, 7.401], [0.732, 7.377, 9.66], [6.454, 3.154, 11.706], [4.944, 6.432, 6.938], [1.363, 0.512, 5.921], [7.868, 2.263, 9.655], [3.426, 1.676, 15.15], [7.773, 0.113, 8.166], [3.637, 1.032, 9.666], [8.379, 9.39, 5.995], [3.833, 3.882, 11.779], [7.14, 9.61, 7.052], [4.124, 10.233, 6.802], [3.674, 7.267, 7.573], [4.534, 1.517, 12.588], [10.28, 2.947, 6.402], [0.141, 8.197, 10.919], [7.623, 7.673, 11.813], [0.854, 10.449, 12.271], [7.938, 2.645, 11.245], [10.498, 5.478, 13.11], [0.056, 8.493, 7.458], [9.87, 8.713, 6.005], [3.845, 0.031, 12.393], [10.074, 10.049, 13.244], [0.691, 9.742, 10.835], [4.729, 2.156, 10.035], [7.99, 6.126, 12.164], [8.498, 4.38, 14.18], [9.252, 5.818, 6.455], [8.962, 2.128, 6.94], [6.406, 7.947, 10.741], [8.978, 5.0, 12.768], [9.746, 4.379, 5.811], [3.961, 7.389, 9.168], [6.796, 8.162, 7.716], [7.65, 5.815, 6.86], [4.055, 0.388, 8.295], [0.745, 3.134, 7.717], [0.393, 1.552, 12.276], [5.15, 6.785, 23.158], [7.06, 7.207, 19.024], [5.28, 0.647, 19.196], [8.767, 5.855, 19.311], [5.15, 2.901, 24.631], [6.896, 8.512, 20.536], [3.4, 4.197, 24.261], [1.619, 0.602, 19.297], [1.65, 2.902, 24.634], [6.901, 9.448, 24.259], [10.4, 0.418, 22.873], [6.9, 2.947, 22.677], [1.284, 7.258, 14.853], [5.152, 8.153, 24.629], [5.15, 0.094, 24.683], [10.316, 2.034, 18.859], [3.398, 2.946, 22.676], [3.105, 2.54, 16.838], [3.4, 9.448, 24.259], [8.732, 4.353, 20.747], [6.898, 4.197, 24.261], [10.45, 3.234, 20.556], [6.916, 9.893, 18.868], [1.667, 4.44, 20.957], [3.4, 0.419, 22.869], [10.401, 9.959, 19.116], [8.648, 6.784, 23.159], [10.404, 8.198, 22.673], [5.171, 9.584, 20.706], [8.761, 1.826, 21.003], [10.4, 9.445, 24.26], [8.888, 5.984, 17.226], [3.401, 5.67, 22.872], [8.92, 3.269, 16.8], [5.021, 1.822, 20.888], [1.65, 6.783, 23.157], [3.4, 10.09, 18.981], [1.161, 3.149, 16.293], [7.003, 1.908, 19.118], [8.65, 8.152, 24.63], [8.65, 0.094, 24.688], [6.962, 3.28, 20.533], [6.99, 4.715, 18.997], [3.317, 4.969, 19.143], [10.401, 2.945, 22.679], [8.635, 0.594, 19.275], [10.38, 8.556, 20.593], [3.393, 3.339, 20.576], [0.133, 4.744, 19.066], [5.151, 1.534, 23.159], [3.401, 8.197, 22.674], [1.65, 5.343, 24.684], [5.15, 5.343, 24.686], [5.315, 5.862, 19.211], [1.65, 1.534, 23.161], [8.651, 2.903, 24.634], [9.779, 1.712, 14.735], [5.189, 4.329, 20.678], [8.646, 5.343, 24.687], [6.899, 5.67, 22.871], [1.66, 7.043, 21.098], [6.904, 8.198, 22.674], [1.65, 8.152, 24.628], [6.902, 0.422, 22.871], [1.651, 0.093, 24.687], [3.383, 8.578, 20.498], [10.399, 4.197, 24.263], [8.59, 9.62, 20.777], [5.08, 7.064, 20.853], [8.691, 7.074, 21.018], [8.652, 1.535, 23.162], [10.398, 5.67, 22.873], [8.068, 8.482, 16.713], [6.168, 9.532, 15.327], [2.832, 8.658, 16.411], [8.935, 0.521, 17.166], [4.969, 4.98, 13.763], [1.544, 1.819, 21.021], [5.144, 5.628, 15.663], [6.335, 4.096, 16.229], [1.676, 9.603, 20.831], [10.265, 1.879, 16.759], [6.045, 1.602, 15.233], [7.01, 6.35, 15.428], [1.412, 0.765, 17.193], [2.855, 2.311, 18.951], [1.862, 3.143, 13.812], [1.64, 5.914, 19.552], [3.758, 4.36, 16.129], [0.017, 7.18, 19.121], [4.918, 6.529, 17.319], [4.818, 1.49, 17.458], [2.785, 7.433, 18.899], [8.074, 4.801, 16.02]]}, "structure_after_r2SCAN": {"cell_angstrom": [10.5, 10.5, 30.0], "elements": "O O O O O O Si O O O O O Si Si O O Si O O Si O O Si Si O O O Si O Si Si O O O O O Si O O O Si O O Si Si Si O Si Si Si Si Si O O Si Si O O O O O Si O O Si O O O O O O O Hf O Hf Hf O Hf Hf Hf O Hf O O O O O O O Hf Hf O Hf Hf O O O O Hf O O O Hf O O O O Hf O O O O O Hf O O O Hf Hf Hf O Hf O O O Hf Hf O O O O O O O O O O Hf Hf O O O Hf O Ba O Ba O O O Ta O O Ta Ba O O O Ba Ta O O O O O Ta", "tags": "1101110100001111010000111111010101100110101000101111100111111001100000012111212122221221212121112122112121121112211121111222212211221222212111221111111111111111111111", "positions_angstrom": [[8.957, 3.919, 11.54], [2.249, 10.59, 12.867], [5.738, 10.232, 6.424], [4.601, 7.416, 14.464], [2.475, 5.831, 12.821], [3.683, 10.418, 10.754], [6.43, 6.566, 7.653], [0.93, 7.884, 12.207], [1.25, 0.537, 7.537], [0.655, 1.933, 5.417], [3.642, 8.702, 6.863], [6.142, 5.999, 9.174], [4.894, 2.829, 11.42], [5.272, 7.024, 10.116], [10.063, 1.324, 9.18], [4.672, 9.552, 13.035], [0.728, 7.141, 8.054], [2.199, 1.829, 9.625], [9.621, 7.134, 5.507], [8.644, 1.46, 8.392], [10.139, 5.967, 7.811], [3.02, 0.403, 5.744], [3.983, 5.404, 12.45], [9.514, 1.253, 13.174], [6.993, 8.392, 13.109], [8.18, 1.542, 12.276], [9.014, 8.33, 11.079], [1.165, 6.721, 13.317], [0.461, 9.756, 5.312], [5.614, 8.624, 14.026], [0.999, 1.764, 8.574], [4.686, 6.46, 11.48], [2.16, 6.698, 7.401], [0.723, 7.416, 9.65], [6.419, 3.286, 11.596], [4.944, 6.432, 6.938], [1.363, 0.512, 5.921], [7.86, 2.324, 9.587], [3.298, 1.76, 14.981], [7.773, 0.113, 8.166], [3.646, 1.075, 9.641], [8.379, 9.39, 5.995], [3.809, 4.014, 11.567], [7.14, 9.61, 7.052], [4.124, 10.233, 6.802], [3.674, 7.267, 7.573], [4.487, 1.648, 12.491], [10.28, 2.947, 6.402], [0.136, 8.303, 10.874], [7.598, 7.792, 11.727], [0.792, 10.575, 12.178], [7.896, 2.746, 11.168], [10.467, 5.633, 12.902], [0.056, 8.493, 7.458], [9.87, 8.713, 6.005], [3.792, 0.154, 12.355], [10.022, 10.176, 13.165], [0.659, 9.852, 10.742], [4.739, 2.212, 9.941], [7.933, 6.231, 12.026], [8.476, 4.588, 14.086], [9.252, 5.818, 6.455], [8.962, 2.128, 6.94], [6.424, 8.068, 10.607], [8.944, 5.134, 12.646], [9.746, 4.379, 5.811], [3.961, 7.389, 9.168], [6.796, 8.162, 7.716], [7.65, 5.815, 6.86], [4.055, 0.388, 8.295], [0.745, 3.134, 7.717], [0.304, 1.67, 12.164], [4.925, 7.114, 23.04], [6.816, 7.485, 18.901], [5.04, 0.925, 19.115], [8.529, 6.132, 19.214], [4.924, 3.23, 24.513], [6.671, 8.808, 20.42], [3.174, 4.526, 24.143], [1.426, 0.854, 19.226], [1.425, 3.23, 24.516], [6.676, 9.777, 24.141], [10.175, 0.747, 22.755], [6.674, 3.276, 22.559], [1.296, 7.258, 14.779], [4.927, 8.482, 24.511], [4.924, 0.422, 24.565], [10.159, 2.305, 18.734], [3.173, 3.275, 22.558], [2.93, 2.551, 16.697], [3.175, 9.776, 24.141], [8.497, 4.653, 20.634], [6.672, 4.526, 24.143], [10.216, 3.527, 20.442], [6.691, 10.177, 18.758], [1.443, 4.743, 20.845], [3.175, 0.748, 22.751], [10.185, 10.249, 19.012], [8.423, 7.112, 23.041], [10.178, 8.526, 22.555], [4.955, 9.898, 20.618], [8.548, 2.136, 20.859], [10.175, 9.774, 24.142], [8.708, 6.229, 17.131], [3.176, 5.998, 22.754], [8.837, 3.529, 16.709], [4.836, 2.15, 20.803], [1.424, 7.112, 23.039], [3.192, 10.313, 18.886], [1.035, 3.302, 16.074], [6.757, 2.194, 18.995], [8.425, 8.481, 24.512], [8.424, 0.423, 24.57], [6.721, 3.569, 20.416], [6.75, 4.992, 18.874], [3.081, 5.215, 19.023], [10.176, 3.274, 22.561], [8.404, 0.882, 19.156], [10.151, 8.848, 20.478], [3.185, 3.626, 20.462], [-0.097, 5.017, 18.96], [4.926, 1.863, 23.04], [3.176, 8.525, 22.556], [1.424, 5.672, 24.566], [4.924, 5.672, 24.568], [5.075, 6.14, 19.1], [1.424, 1.862, 23.043], [8.426, 3.231, 24.516], [9.644, 1.854, 14.632], [4.963, 4.652, 20.573], [8.421, 5.672, 24.569], [6.673, 5.998, 22.753], [1.442, 7.344, 20.972], [6.678, 8.526, 22.555], [1.424, 8.48, 24.51], [6.677, 0.75, 22.753], [1.426, 0.421, 24.568], [3.174, 8.852, 20.396], [10.174, 4.526, 24.145], [8.364, 9.927, 20.654], [4.852, 7.374, 20.729], [8.46, 7.388, 20.89], [8.427, 1.863, 23.044], [10.172, 5.998, 22.755], [7.898, 8.705, 16.679], [5.995, 9.549, 15.268], [2.844, 8.774, 16.334], [8.741, 0.782, 17.04], [4.827, 4.908, 13.698], [1.342, 2.143, 20.885], [4.986, 5.676, 15.563], [6.248, 4.238, 16.114], [1.456, 9.89, 20.728], [10.114, 2.119, 16.662], [5.945, 1.694, 15.154], [6.85, 6.506, 15.299], [1.289, 1.015, 17.118], [2.838, 2.478, 18.858], [1.795, 3.284, 13.669], [1.416, 6.184, 19.449], [3.644, 4.399, 16.058], [-0.206, 7.462, 19.012], [4.702, 6.686, 17.148], [4.655, 1.51, 17.253], [2.615, 7.677, 18.793], [7.96, 5.035, 15.9]]}, "run_times": ["melt and quench of 2 cells with the learned potential PET-MAD, 64 runs (166 atoms): 1,967 to 9,373 s each on 4 vCPUs (AMD EPYC, Intel Xeon).", "r²SCAN relaxation, 128 runs (166 atoms): 128 to 1,095 s each on 16 vCPUs (AMD EPYC, Intel Xeon).", "HSE06 single point, 4 runs (166 atoms): 546 to 1,048 s each on 16 vCPUs (AMD EPYC, Intel Xeon)."]}